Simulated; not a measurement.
{"formula": "Ba2YSbO6", "space_group": "Fm-3m", "property": "point defect", "of": {"defect": "K on Ba's site"}, "method": {"name": "r²SCAN supercell at one k-point, searched from several starting structures in PBEsol, relaxed in VASP, given its energies by single points in our DFT code, corrected for its size, and set against HSE06's band edges", "program": "VASP 6.6.1 for the supercells' structures, with our DFT code for their energies, our DFT code for the band edges and the permittivity, and pydefect 0.10.1 for the correction", "known_error": "Twenty-four acceptors' levels were 0.26 eV from measured ones on average, and mostly too deep, and localised holes were up to 0.8 eV too deep; formation energies were 0.5 eV off for Schottky and Frenkel pairs, nearly all in halides, and a like calculation of neutral oxygen vacancies was 0.8 eV off. All those tests but the oxygen vacancies' had VASP's energies for the supercells, and not our DFT code's. The cells weren't relaxed again in our DFT code, which would usually change the energies only slightly. A capture's relaxation and emission peak are more sensitive to that."}, "notes": ["Charges from +1 to −1 were calculated, in a supercell of 60 atoms whose images lie 10.3 Å apart. There, at one mean-value k-point, away from Γ, VASP relaxed seven defect structures with PBEsol, and then, with r²SCAN, the best at each charge that the defect held. A relaxation stops, often at its first step in the second functional, once it is predicted to gain under 4 meV more in the first or 8 meV in the second, and that gain is counted. One that runs out of steps may have up to 50 meV left. The size correction (after Kumagai and Oba) uses a static permittivity of 22.", "The remaining notes are on the crystal's structure and ground state.", "The gap in r²SCAN is typically 20 to 30% too narrow, by our tests."], "caution": "Some of these results are doubtful; see the notes after them.", "values": {"host_band_gap_eV": 5.72, "stable_charges": [0, -1], "further_charges_may_be_stable": true, "transition_levels": [{"charges": "0/-1", "above_valence_band_eV": 0.63, "below_conduction_band_eV": 5.1, "kind": "hole localised at the defect"}], "formation_energy_with_fermi_level_at_valence_band_top_eV": {"+1": 1.41, "0": 1.25, "-1": 1.88}, "formation_energy_with_fermi_level_in_mid_gap_eV": -0.98, "growth_for_these_energies": {"favours_the_defect": "most", "chemical_potentials_from_elements_at_0_K_eV": {"K": -1.86, "Ba": -5.48}, "in_equilibrium_with": ["O₂ gas at 1000 K and 1 bar", "solid Y₃SbO₇ from the Materials Project", "solid K₃SbO₄ (structure by analogy)"]}, "unpaired_electrons": {"0": 1, "-1": 0}, "capture_of_a_carrier": {"charge_before": 0, "captures": "electron", "zero_phonon_line_eV": 5.1, "relaxation_energy_eV": 1.02, "mean_phonon_energy_meV": 51, "huang_rhys_factor": 20.1, "classical_barrier_to_nonradiative_capture_eV": 4.08, "emission_peak_if_radiative_eV": 4.08, "emission_width_at_300_K_eV": 0.62}}, "structure": {"cell": {"a": 8.434}, "sites": [["Ba", "8c", 0.25, 0.25, 0.25], ["Y", "4a", 0, 0, 0], ["Sb", "4b", 0.5, 0.5, 0.5], ["O", "24e", 0.2639, 0, 0]], "relaxed_in": "r²SCAN", "starting_structure": "a calculated one from the Materials Project"}, "ground_state": {"method": "r²SCAN", "program": "our DFT code", "energy_above_hull_meV_per_atom": 0, "magnetic_order": "none"}, "notes_on_the_results": {"notes": ["Aligned by the mean electrostatic potential, HSE06's valence-band top lies 0.79 eV below r²SCAN's, and its conduction-band bottom 0.27 eV above r²SCAN's, whose gap is 4.67 eV with the supercell's settings. These values leave out spin–orbit coupling, which hardly changes the ground state's gap. Unless it is said below, a deep level stays put while those edges move, so its depth changes by that edge's shift.", "The formation energies and levels are from single points in our DFT code with r²SCAN, at the same k-point, on the structures that VASP relaxed: the perfect cell's and the defect's at charges of +1 and −1, and also as the trapped hole distorts it. The elements' energies are our DFT code's too, as the chemical potentials are. The structures, the spins, the orbitals that decide which states count and the relaxation that follows a capture are VASP's. So are r²SCAN's own gap and band edges above, and the energy by which the perfect crystal traps a carrier, which therefore compares only roughly with the energies here.", "At the level (0/−1) the hole is localised on a single O (one with 3 Ba, 1 K, 1 Sb and 1 Y neighbours). Its energy is taken from the orbital that it empties, in the distorted cell with that orbital filled, since r²SCAN would spread it out, and moves with the valence-band top from r²SCAN to HSE06. It isn't known whether the defect can turn positive, since no starting structure put a second hole into the first one's distortion.", "At a charge of −1, it has 12 O at 3.03 to 3.06 Å, 4 Y at 3.61 Å and 4 Sb at 3.66 Å, where Ba had 12 O at 2.98 Å, 4 Y at 3.65 Å and 4 Sb at 3.65 Å. At a charge of 0 the defect has the localised hole. 62% of its orbital is on one O, with 22% in all on two more O nearby. The first O's bond to Sb, of 1.99 Å, lengthens by 0.04 Å, its bond to Y, of 2.22 Å, lengthens by 0.12 Å, its 3 bonds to Ba, of 2.91 to 2.99 Å, lengthen by between 0.02 and 0.15 Å, and its bond to K, of 3.05 Å, shortens by 0.02 Å. Farther out, one O at 2.80 Å moves most, by 0.18 Å inwards.", "At a charge of +1 it or the atoms near it can rearrange, but the best such structure that was found misses being stable by 0.15 eV where it comes nearest: it has 12 O at 2.71 to 3.26 Å, where Ba had 12 O at 2.98 Å, and 2 O atoms have moved 0.7 Å towards the defect's site.", "At a charge of 0 the defect can capture an electron from the conduction-band bottom, which frees 5.10 eV. The atoms then move, by 2.6 amu^½ Å in mass-weighted distance, and give 1.02 eV to phonons, so the emission peaks at 4.08 eV. Of that relaxation, 0.41 eV is the correction for the cell's size, mostly for the ions' polarisation beyond it. The motion and its forces are only those within the cell. By the forces that set off that motion, the phonons' mean energy is 51 meV, and so the Huang–Rhys factor is 20. That makes the band 0.53 eV wide at half its height in the cold, and 0.62 eV at 300 K. The two states' parabolas cross 4.1 eV up, which is the classical barrier to capture without light. Any error in HSE06's gap passes into these energies. Stiff modes rule the phonons' mean energy, so the Huang–Rhys factor is a lower bound. The electron is taken from its band's edge, though by this method it first traps itself in this crystal, by 0.74 eV, which would lower the zero-phonon line by as much. In our tests in GaN, this method's emission peaks were 0.15 to 0.9 eV too low.", "By this method a hole also traps itself in the perfect crystal, by 0.37 eV, so no more than the rest of its depth binds it to the defect.", "O₂ is taken as no richer than at 1000 K and 1 bar, and all else is at 0 K. With the Fermi level less than 3.84 eV below the conduction-band bottom its energy is below zero, so it would form until it had pushed the Fermi level back.", "Only the nearest neighbours are listed, so longer bonds may be left out. HSE06 often makes so wide a gap too narrow, by a few tenths of an eV or, in the widest, by over 2 eV, so levels may lie further from one edge or both than is given, and one just inside the true gap may be missed. The edges' error also passes into the formation energies of charged states, and of those with a shallow or localised carrier."]}, "run_times": {"this_property": ["Our DFT code, HSE06 single point with band energies (10 atoms, 4×4×4 k-mesh, bands at 1 k-point): 16 s on 16 vCPUs (AMD EPYC).", "Our DFT code, r²SCAN single point with band energies, 2 runs (10 atoms, 5×5×5 k-mesh): 8 s (bands at 4 k-points) and 17 s (bands at 16 k-points) on 4 vCPUs (Intel Xeon).", "Our DFT code, r²SCAN DFPT Γ-point phonons, permittivity and Born charges with their ground state (10 atoms, 4×4×4 k-mesh, further k-points of its own for the field's response): 40 s on 4 vCPUs (AMD EPYC).", "pydefect, finite-size charge corrections, 14 runs: 2 to 3 s each on 4 vCPUs (AMD EPYC), summing to 32 s.", "Our DFT code, r²SCAN single point, 4 runs (60 atoms, 1 k-point): from 6 s to 37 s (charged cell) on 4 vCPUs (Intel Xeon), summing to 1.9 min.", "Its runs, timed or not, include those on the perfect crystal, and any on an element, but not those behind its hull of competing phases."]}}